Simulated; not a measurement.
{"property": "core-level binding energies and their shifts (XPS)", "surface": "bare W(110)", "species": "What this step leaves on the surface.", "step": "Ligand's decomposition on a metal, on bare W(110): first OH is adsorbed alone; and in this step it breaks at its O–H bond", "equation": "OH* → O* + H*", "notation": "A star marks what is bound to the surface.", "molecules": ["H₂O, water"], "structure_from": "r²SCAN+rVV10 in our DFT code relaxed it, after a search with a learned potential. In that functional the step's energy is -1.33 eV, where a negative one is downhill. That doesn't show that the step occurs, and the product may have lower forms.", "series": ["Core levels after a step on several surfaces: first OH is adsorbed alone; and in this step it breaks at its O–H bond, changing the surface"], "slab": "The slab was cut from the bulk crystal, with 4 atomic layers. The lowest 2 are held at the bulk's places. Here its cell has 64 W, O and H in all, on 1.13 nm², which makes 0.88 of the added species per nm².", "definition": "A binding energy is the energy that takes one electron out of that atom's core shell, with the other electrons relaxed and the nuclei held, as in the main line of an X-ray photoelectron spectrum (XPS). It counts from the Fermi level. For a shift from a gas, the clean face's work function is added. A shift is this line less the other, so that a positive one is a higher binding energy. Its initial-state part is the change in the depth of the shell's Kohn–Sham level without a hole, and its final-state part is the rest, which is negative where the hole is better screened. Satellites, multiplets and vibrations are left out.", "method": "Plane-wave PAW DFT in VASP 6.6.1, in r²SCAN, RPBE and PBEsol, all on that one structure, with a cutoff of 450 eV, real-space projectors, Gaussian smearing of 0.15 eV, a Γ-centred 3×3 mesh, and the Coulomb kernel cut off across the vacuum. The PAW files are W_sv_GW, O and H. Each energy is the difference of two self-consistent total energies, with and without the hole (ΔSCF). The hole is spherical and has no spin, and the rest of the core is frozen. The runs have no spin. The electron goes to the Fermi level. Our own classical correction, for a charge and its mirror image with the calculated dipole, takes out the repulsion of the hole's periodic images. Charges are Bader's, from critic2, and count the hole's own. They're only a rough guide to a shift, since a hole makes its atom's basin swell, and the border between two atoms of one element moves easily. So a species' gain of Bader electrons overstates what the hole draws from the slab, most of all where its atom is bonded to the surface. A bond here is a distance within about 0.4 Å of the sum of two covalent radii.", "scale": "The calculation gives only differences, so each functional is made to match one measured line of each element, which no shift depends on: O 1s at 539.9 eV in H2O gas (as given by Ozaki et al., 2016); W 4f7/2 at 31.4 eV from the Fermi level in tungsten (as given by the X-Ray Data Booklet).", "known_errors": "Our lab check was on faces of metals, clean and with atoms or small molecules. r²SCAN missed 19 measured shifts of the substrate's own top atoms by 0.07 eV on average, or 20% of their mean size (RPBE by 0.06 eV and PBEsol by 0.06 eV), and by 0.1 at most, and had the right sign in 15 of the 15 of 0.2 eV or more. It missed 34 binding energies by 0.20 eV on average, or 0.05% (RPBE by 0.26 eV and PBEsol by 0.27 eV), and by 0.7 at most. In a change of those from one species or surface to another it missed by 0.29 eV, or 23% of the changes' mean size. That met our own marks. It had no case like this one, with such a species on this sort of substrate, so these values' errors may be larger. On the molecules by which we chose the PAW files, r²SCAN's shifts differed on average from those of all-electron PySCF, whose whole core relaxes, by 0.03 eV for O (2%; 8 molecules; 0.05 eV in the final-state part alone) and 0.07 eV for W (1%; 4 molecules; 0.03 eV in the final-state part alone). In tests on Al, Cu or Ru, a line moved by 0.02 eV on average and 0.07 at most with the holes twice as far apart, at the same coverage (6 holes, in PBEsol); by 0.01 eV on average and 0.02 at most with a finer k-mesh (6 holes, in PBEsol); by 0.04 eV on average and 0.14 at most with a cutoff of 600 eV and exact projectors (6 holes, in r²SCAN). At the top of a tall species the holes' distance moved one by 0.11 eV. No thicker slab of a metal was tested. No shift of a surface species from a free molecule was checked against measurements, and such a one also has the error of the face's vacuum level. The lines are for this coverage, and include the field of the species in the other cells. In three PBEsol tests outside metals, a quarter of the coverage moved a line by 0.14 to 0.37 eV, or 14 to 27% of the species' change to the vacuum level. A line also depends on its structure: bonds 0.02 Å shorter moved one molecule's Hf 4f by 0.22 eV.", "substrate": {"about": "Its own lines are of a hole in a supercell of 64 atoms of the bulk crystal, at the slab's calculated lattice. The scales' crystals have lattices of their own, so even a pure metal's line can differ a little from the one that sets its scale.", "binding_energy_eV": {"W 4f7/2": {"r²SCAN": 31.39, "RPBE": 31.39, "PBEsol": 31.39}}, "clean_face's_work_function_eV": {"r²SCAN": 4.92, "RPBE": 4.68, "PBEsol": 4.92}, "work_function_with_the_species_in_r²SCAN_eV": 4.88}, "lines": [{"line": "O 1s", "atom": "O1", "which_is": "O, bonded to 3 W of the surface", "atoms_like_it_with_itself": 1, "bond_lengths_ang": {"surface W": [2.02, 2.05, 2.09]}, "height_over_the_clean_face's_outermost_heavy_atom_ang": 1.2, "binding_energy_eV": {"r²SCAN": 530.48, "RPBE": 530.57, "PBEsol": 530.76}, "shifts": [{"from": "free H2O's O bonded to 2 H", "eV": {"r²SCAN": -4.5, "RPBE": -4.65, "PBEsol": -4.23}, "initial-state_part_in_r²SCAN_eV": 1.45, "final-state_part_in_r²SCAN_eV": -5.95}], "in_r²SCAN": {"bader_charge_without_and_with_the_hole_e": [-1.15, -0.78], "species'_gain_of_bader_electrons_with_the_hole": 0.63, "correction_for_the_hole's_images_already_included_eV": 0.0}}, {"line": "W 4f7/2", "atom": "W2", "which_is": "surface W bonded to H and 10 W, and to O of the species", "atoms_like_it_with_itself": 1, "bond_lengths_ang": {"H": [1.92], "W": "2.72 to 3.15", "species O": [2.09]}, "height_over_the_clean_face's_outermost_heavy_atom_ang": 0.1, "binding_energy_eV": {"r²SCAN": 31.54, "RPBE": 31.52, "PBEsol": 31.52}, "shifts": [{"from": "the substrate's own line", "eV": {"r²SCAN": 0.15, "RPBE": 0.13, "PBEsol": 0.13}, "initial-state_part_in_r²SCAN_eV": 0.29, "final-state_part_in_r²SCAN_eV": -0.14}], "in_r²SCAN": {"bader_charge_without_and_with_the_hole_e": [0.47, -0.09], "correction_for_the_hole's_images_already_included_eV": 0.0}}, {"line": "W 4f7/2", "atom": "W3", "which_is": "surface W bonded to H and 10 W", "atoms_like_it_with_itself": 2, "bond_lengths_ang": {"H": [2.06], "W": "2.65 to 3.19"}, "height_over_the_clean_face's_outermost_heavy_atom_ang": 0.0, "binding_energy_eV": {"r²SCAN": 31.15, "RPBE": 31.15, "PBEsol": 31.16}, "shifts": [{"from": "the substrate's own line", "eV": {"r²SCAN": -0.25, "RPBE": -0.24, "PBEsol": -0.23}, "initial-state_part_in_r²SCAN_eV": -0.05, "final-state_part_in_r²SCAN_eV": -0.2}], "in_r²SCAN": {"bader_charge_without_and_with_the_hole_e": [0.1, -0.46], "correction_for_the_hole's_images_already_included_eV": 0.0}}, {"line": "W 4f7/2", "atom": "W4", "which_is": "surface W bonded to 10 W, and to O of the species", "atoms_like_it_with_itself": 2, "bond_lengths_ang": {"W": "2.68 to 3.17", "species O": [2.02]}, "height_over_the_clean_face's_outermost_heavy_atom_ang": 0.0, "binding_energy_eV": {"r²SCAN": 31.32, "RPBE": 31.31, "PBEsol": 31.31}, "shifts": [{"from": "the substrate's own line", "eV": {"r²SCAN": -0.08, "RPBE": -0.09, "PBEsol": -0.08}, "initial-state_part_in_r²SCAN_eV": 0.06, "final-state_part_in_r²SCAN_eV": -0.14}], "in_r²SCAN": {"bader_charge_without_and_with_the_hole_e": [0.33, -0.23], "range_of_the_like_atoms'_initial-state_shifts_from_this_one_eV": [0.0, 0.21], "correction_for_the_hole's_images_already_included_eV": 0.0}}], "agreement_of_the_functionals": {"shifts_whose_sign_they_agree_on": 3, "shifts_whose_sign_they_disagree_on": 0, "other_shifts_within_0.1_eV_of_zero_in_one_or_more": 1, "their_mean_span": "0.12 eV, or 10% of the shifts' mean size"}, "clean_face's_top_atoms'_binding_energies_in_r²SCAN_eV": ["W bonded to 10 W, 0.0 Å deep: 31.16", "W bonded to 14 W, 2.2 Å deep: 31.40"], "structure": {"about": "In Å, with z along the outward normal. The atoms with lines are numbered, and the rest of the species and the slab's nearest atoms follow.", "cell_ang": [[10.951, 0.0, 0.0], [-3.65, 10.325, 0.0], [0.0, 0.0, 18.0]], "atoms": ["O1 0.00 0.00 0.00", "W2 -0.37 -1.70 -1.16", "W3 2.47 -1.77 -1.22", "W4 -1.34 0.91 -1.20", "H 0.94 -2.62 -0.12", "W 1.45 0.86 -1.16", "W 5.12 -1.71 -1.21", "W 1.45 -3.00 -3.38", "W 3.28 -0.41 -3.38", "W 3.31 -4.31 -1.22", "W -4.02 0.88 -1.23", "W -2.19 -0.41 -3.38", "W -0.37 2.17 -3.38", "W -2.18 3.46 -1.23", "W 0.54 -0.41 -3.37", "W -1.28 -3.00 -3.39", "W 0.55 -4.28 -1.20", "W -3.11 -1.71 -1.24", "W 4.20 -3.00 -3.39", "W -3.11 2.17 -3.40", "W 4.17 0.87 -1.22", "W -2.19 -4.27 -1.22", "W 0.55 3.46 -1.24"]}, "run_times": ["the ground state of a slab in VASP, in PBEsol and then RPBE and then r²SCAN (66 atoms): 3,873 s on 16 vCPUs (AMD EPYC).", "a core hole of a slab in VASP, in PBEsol and then RPBE and then r²SCAN, 4 runs (66 atoms): 6,196 to 12,926 s each on 16 vCPUs (AMD EPYC, Intel Xeon)."]}